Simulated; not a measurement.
{"formula": "Sr6InCr(BO3)6", "space_group": "R-3", "property": "refractive index and optical absorption", "method": {"name": "r²SCAN+U by independent particles, moved to HSE06's gap, without excitons, local fields, phonons or spin–orbit coupling", "program": "dft", "known_error": "We have no test on magnets, and in our tests on 54 other crystals with direct gaps over 1.2 eV, it missed the refractive index measured below the gap by 3% on average."}, "notes": ["In a magnet one shift for all transitions is crude, and those within an ion's own shell, which colour many such crystals, are missing.", "Spin–orbit coupling, which is left out, may change the gap and this spectrum.", "The onsets share the error of HSE06's gap. In our tests on 44 magnetic insulators of 3d metals, HSE06 missed the measured gap, mostly an edge of absorption, by 0.7 eV on average, and was usually too wide.", "The remaining notes are on the crystal's structure and ground state.", "In our tests on oxides, the gap in r²SCAN with a U missed measured ones by 0.5 eV on average, and was about as often too wide as too narrow.", "r²SCAN+U can choose the wrong magnetic order, or give one to a crystal that really has none."], "caution": "The crystal's structure or ground state is in some doubt; see the notes after the results.", "values": {"refractive_index_at_long_wavelengths": 1.74, "electronic_permittivity": 3.01, "refractive_index_at_589_nm": 1.75, "refractive_index_at_589_nm_by_polarisation": {"across c": 1.75, "along c": 1.77}, "birefringence_at_long_wavelengths": 0.02, "birefringence_at_589_nm": 0.022, "abbe_number": 60, "onset_of_direct_absorption_at_1_per_μm_eV": 6.02, "onset_above_band_gap_eV": 0.58, "onset_of_direct_absorption_at_10_per_μm_eV": 6.08, "direct_absorption_at_589_nm_per_μm": 0, "efficiency_of_an_ideal_solar_cell_0.5_μm_thick_by_direct_absorption_percent": 0.0}, "structure": {"cell": {"a": 12.094, "c": 9.094}, "sites": [["Sr", "18f", 0.0408, 0.472, 0.3051], ["In", "3a", 0, 0, 0], ["Cr", "3b", 0, 0, 0.5], ["B", "18f", 0.0562, 0.1893, 0.2378], ["O", "18f", 0.0092, 0.2638, 0.1877], ["O", "18f", 0.0287, 0.8738, 0.1464], ["O", "18f", 0.0453, 0.1575, 0.3855]], "relaxed_in": "r²SCAN+U (U = 1 eV on Cr)", "starting_structure": "a calculated one from the Materials Cloud three-dimensional crystals database, as copied in the data set Massive Atomic Diversity"}, "ground_state": {"method": "r²SCAN+U", "program": "dft", "energy_above_hull_meV_per_atom": 0, "magnetic_order": "ferromagnetic", "kind_of_order_is_decided_in_this_method": false}, "notes_on_the_results": {"notes": ["Every transition is moved up by 1.55 eV, which makes the least direct gap 5.46 eV, as in HSE06. The band gap in HSE06 is 5.43 eV, and without phonons nothing is absorbed between the two.", "The transition across r²SCAN+U's least direct gap, at Γ, is forbidden or nearly so: its Kane energy 2|p|²/m is under 0.01 eV. The first transition at that point whose mean Kane energy is 1 eV or more lies 1.69 eV higher.", "Direct absorption that is under 1 per μm, but can still matter in a thick piece, begins at the least direct gap of 5.46 eV.", "Up to 12 eV, the mean ε₂, smoothed, has peaks of 0.75 at 6.2 eV, 1.6 at 7.6 eV and 3.7 at 11.2 eV.", "The remaining notes are on the crystal's structure and ground state.", "The magnetic order is undecided, since the lowest states are too close to rank with confidence. The spins lie 7.6 Å or more apart and hardly couple, so they would be paramagnetic at all but the lowest temperatures."]}, "run_times": {"this_property": ["HSE06 single point with band energies (32 atoms, 3×3×3 k-mesh, bands at 2 k-points, spin-polarised): 2.8 min on 16 vCPUs (AMD EPYC).", "r²SCAN+U single point with independent-particle optics, 2 runs (32 atoms, 128 k-points, spin-polarised): 37 s (1 k-point for the optics, 87 empty bands) and 35 min (122 empty bands) on 16 vCPUs.", "Together these used 10 vCPU-hours."]}}